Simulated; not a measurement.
{"film": "Mo", "face": "Mo(110)", "precursor": "MoF6", "co_reactants": ["NH3"], "about": "A calculated cycle of thermal atomic layer deposition (ALD), in growth on one face of the film itself, so it says nothing of nucleation on another material. Its values are calculated, and use a measurement only where they say so. The precursor and the process may never have been tried, and volatility wasn't calculated. * marks an adsorbed species, (g) a gas and (s) a solid. Formulas show which atoms are joined, and no multiple bonds.", "caveat": "In rev-vdW-DF2's tests of this slab with Cl, CO and an adatom, a finer k-mesh than the energies' moved an energy of adsorption by up to 0.03 eV (1.5%), a wider cell (where the site was the same) by 0.02 eV (0.8%), and more held layers by 0.02 eV (0.9%), where the percentages are of those energies' mean size.", "series": ["Thermal ALD on Mo(110) with NH3, in which the metal's precursor changes", "Thermal ALD on Mo(110) from MoF6, in which the co-reactant changes", "Thermal ALD from MoF6 and NH3, in which the film or its face changes"], "conditions": "MoF6 at 10 Pa for 2 s, then NH3 at 100 Pa for 10 s, each followed by 5 s in vacuum.", "method": {"slab": "The slab was cut from the crystal at rev-vdW-DF2's lattice (a = 3.149 Å), and is 6.7 Å thick, with its lowest 50% of atoms held.", "dft": "Plane-wave PAW DFT in our DFT code. Each adsorbed fragment and each step was calculated alone on a slab about 11 to 14 Å wide. Learned potentials proposed poses and paths, and rev-vdW-DF2 gave the structures and the adsorbates' harmonic vibrations. r²SCAN+rVV10, optB88-vdW and RPBE are single points on those. optB88-vdW is close kin to rev-vdW-DF2, so their agreement shows little. RPBE has no dispersion, and can leave a molecule unbound on those structures, which acts as a false barrier to its landing, so its kinetics means little for bulky precursors.", "network": "The steps were listed by rule: the loss of each ligand, the scissions of small fragments, chosen transfers of H and of ligands, and the ways to volatile products. A step outside that list may be faster. A metal complex or silane that any of our cycles doses is taken only in the pose in which it lands, even where a step makes it on the face. Some have a form that is lower by 0.2 to about 2 eV, so such a step can be far too slow.", "rates": "Harmonic transition-state theory, on the adsorbates' own modes less a saddle's lowest, with those under 50 cm⁻¹ raised to that, and ideal gases with their full entropy. There's no tunnelling, and equivalent paths count once. Diffusion and a molecule's landing in its adsorbed state are assumed to have no barrier. An atom joins or leaves a solid, with no barrier, as a bare adatom. On a flat face a lone one usually lies well above the solid, so the last ligand may leave more easily at a real step or island. A metal atom can also do so with one of the face's O, as at a kink, and in a further run with one halogen. Either can give etching, which may or may not be real. Where DFT's layers of a compound film's own elements, or of Al or Zn, gather into islands, atoms also pass straight between those and the solids, which can speed etching as well as growth, though a step's values are a lone adatom's. Other atoms first have to leave theirs.", "simulation": "Our own mean-field rate equations, with 15 sites a nm² and nothing fitted to measurements, ran from the clean face for up to 100 cycles. Residues can go on building up for thousands, so even a growth that isn't marked as still changing may later fall, or stop. By-products never return, one with a metal, Si or B but no C or H leaves no faster than its vapour pressure in that functional allows (where it isn't also a reactant, and the calculated solids and 100 Pa of O2 can make it up; RPBE's is often many powers of ten above the others', and can give false etching), and the face keeps its structure. In a cycle, residues stay on top and block the face, and a solid that their chemical potentials favour is only noted. The precursor was also run by itself, on the steps that all its cycles on this face share, and once more with its metal's carbides, nitrides, oxides and phosphides free to grow and one atomic layer of the film within reach. Any carbon of its own can also become graphite, with no barrier, in a third such run, and in no other. In those three its own O, and its N except on a nitride, are crowded as its other fragments are. No other solid has a surface of its own, so the model can miss the growth of an oxide that ends a real window. The cycles ended sooner only where they repeated exactly, or were very slow to integrate. Any others are marked as still changing if their deposit varied by over 5% plus 0.005 atoms a nm² in the last 30, unless they swing. A swing's mean can depend on the time steps. Bare foreign adatoms that are under 1e-20 a site name no solid, unless the face also holds islands of them, or bare carbon chains.", "crowding": "A fragment's binding weakens as in DFT's layers of it, or of one with the same two or more atoms other than H, and steeply beyond the densest, which a small cell can make too sharp for a large ligand. Any other, and NH3, is raised by the layer's spreading pressure times its van der Waals footprint, and if it's volatile by at most its binding. Any attraction in DFT's layers is left out, unless single atoms gather into islands. A gas with a calculated vapour pressure counts as volatile above 1e-4 Pa, a sharp switch that can itself start or stop the growth. Only this cycle's own layers lend their curves, so another cycle on this face may crowd the same fragment differently. A molecule that may lie on top of the layer takes almost no room, so one that evaporates slowly can pile up past a layer. A metal complex's saddle is raised as its reactants are, and any other by the mean of its two sides. There are no hydrogen bonds between unlike species, so NH3 and H2O are hindered too much. In 5678 of our rev-vdW-DF2 calculations of a fragment or a saddle in a layer of another, made after this rule was chosen, the mean rise was 0.52 eV, and 0.80 eV by this rule, whose mean error was 0.50 eV (77% of the rises' mean size). 40% of those layers were of O, CO, Cl or F, and 75% on pure metals. A full layer can jam, since a step's products need their whole size in it, which can give a false lack of growth. Growth can be very sensitive to those sizes: making one residue 7% smaller cut one cycle's a hundredfold, and giving fragments that differ only in H their own sizes, in place of one, moved some onsets by over 200 K, in several functionals alike. The model also assumes that H crowds only H, that bare metal atoms crowd only each other, that a co-reactant's own O, N, halogen, Si, B, Al or Zn species crowd only each other (but for O beside a halide or oxide precursor), and that all the rest crowd each other. In DFT's layers those groups do crowd each other. The assumption stands in for a real layer's defects and for reactions on top of it, so the groups' amounts can add up to more than a real face holds. One further run has a single group."}, "checks_against_measurements": ["This model missed our pass mark against published processes (70% of each outcome right, and temperatures within 50 K, better than guessing their median and 75% in order). So did an earlier version, whose cases guided its changes. It ran at its own doses, on flat faces, and is fitted to no case, but wasn't built blind to any. Growth counted, self-limited or not, at any temperature that the paper tried, unless one foreign solid stayed favoured. The figures are rev-vdW-DF2's. Its new cases are too few for a pass. Of 6 processes that grew the metal, it grew it in 3, but all of those are just old cases with one more dose. In 6 that grew an oxide or a nitride, it grew no metal, but nothing else either. For 7 precursors, its temperatures of decomposition were a mean 219 K from the published ones (42% of the absolute temperature; +162 K with its sign), or 120 K (23%; +40 K) if their carbon can become graphite, against 85 K for guessing their median. Many of the published ones are only upper bounds, and one is disputed. On the old cases, which are no test of the changes, it grew the metal in 19 of the 24 that did (RPBE in 4, and rev-vdW-DF2 in 2 if every adsorbate crowds every other), and wrongly in 3 of the 11 that didn't. It was off by 78 K (16%; +58 K) in 18 lowest reported temperatures of growth, against 47 K for guessing, and by 267 K (50%; +255 K) in 8 of decomposition, or 126 K (24%; +37 K) with graphite, against 86 K. Temperatures outside 50 to 650 °C count as those ends, and without graphite 9 of the 15 precursors didn't decompose below 650 °C. Most of the processes that grew the metal burn the ligands of Ru, Rh or Ir, and none confirms the model's growth from a chloride, or of a silicide or an aluminide.", "Against the tabulated enthalpies of 26 whole reactions of 12 precursors (halides, carbonyls and RuO₄), for each molecule of precursor, the mean absolute error was 1.57 eV (47% of the mean size) in rev-vdW-DF2, 1.59 (47%) in r²SCAN+rVV10, 1.94 (57%) in optB88-vdW and 1.76 (52%) in RPBE. Every one was too far uphill in every method, so the methods' spread doesn't show this error. VASP repeated three of them in all but RPBE, and was a further 0.05 to 0.36 eV uphill (2% to 13% of the error). In rev-vdW-DF2, 93 differences between them of over 0.3 eV (5.1 on average) were 15% off, and 95% had the right sign. So rev-vdW-DF2 missed our pass mark (0.5 eV and 15%). For 3 that burn two precursors' ligands, the mean absolute error was 5.53 eV (8.9% of the mean size) in rev-vdW-DF2, 4.46 (7.1%) in r²SCAN+rVV10, 5.67 (9.1%) in optB88-vdW and 4.88 (7.8%) in RPBE. So rev-vdW-DF2 missed our pass mark (the same).", "Against 15 barriers of small molecules on Ru, Rh, Ir and NiAl, derived from measurements (three are those of functionals that match molecular beams, one of them RPBE), the mean absolute error was 0.41 eV (46% of the mean size) in rev-vdW-DF2, 0.50 (55%) in r²SCAN+rVV10, 0.35 (39%) in optB88-vdW and 0.16 (18%) in RPBE. On average rev-vdW-DF2 put the 7 from the gas 0.56 eV (77%) too low, the 5 splittings on the surface 0.29 eV (31%) too low and the 3 recombinations 0.28 eV (22%) too high. In rev-vdW-DF2, 29 differences between them of over 0.2 eV (0.87 on average) were 58% off, and 86% had the right sign. So rev-vdW-DF2 missed our pass mark (0.2 eV and 25%, with differences under 50% off and 85% right in sign). RPBE met it. Trends between faces are barely tested. No measured case had a halogen, a precursor or a large ligand, or was on Mo or a silicide.", "Against 9 binding energies of H, O and small molecules on Ru, Rh and Ir, derived from measurements, the mean absolute error was 0.33 eV (29% of the mean size) in rev-vdW-DF2, 0.49 (43%) in r²SCAN+rVV10, 0.33 (29%) in optB88-vdW and 0.29 (25%) in RPBE. In rev-vdW-DF2, all of them were too strong. RPBE's error is mostly that of NH₃ and two alkanes, which it binds too weakly or not at all. In rev-vdW-DF2, 7 differences between them of over 0.2 eV (0.61 on average) were 25% off, and 100% had the right sign. So rev-vdW-DF2 missed our pass mark (0.2 eV and 25%, with differences under 50% off and 85% right in sign). Trends between faces are barely tested. No measured case had a halogen, a precursor or a large ligand, or was on Mo or a compound."], "this_network": {"fragments": 22, "steps": {"with a saddle": 29, "dropped, since a fragment of theirs falls apart by itself": 1, "left out for want of a value": 1}, "layers": 6, "left_out": ["MoF6* + H* → MoF5* + HF*"]}, "how_steps_are_given": "Each functional's list is the reaction energy and the barrier (electronic, in eV), and log10 of the rate constant per second at 200, 300 and 400 °C. All are for the bare face, and count from reactants that lie apart, so crowding changes them. A rate is the constant times each reactant's coverage, and a landing's is for one site at its dose's pressure. The bonds and the prefactor are rev-vdW-DF2's, and the prefactor goes with the electronic barrier at 300 °C. The lists of fastest steps rank only scissions, chosen transfers and desorption, and not additions or most other reverse steps, which may be faster.", "cycle": {"simulation": "rev-vdW-DF2's at 475 °C", "outcome": "self-limited growth", "its last cycle's balance for each Mo atom, to two figures, without traces but with side reactions, which an endless supply of gas can make huge": "1.3 MoF6(g) + 28 NH3(g) → Mo(s) + 0.25 MoF5(g) + 39 H2(g) + 14 N2(g) + 6.3 HF(g)", "doubt": "For its gases to leave at 475 °C, the model's crowding has to weaken their binding: MoF5's by at least 1.0 eV. On a real face they may stay, or react in another way.", "route": "One closed route along that cycle's net flows, for one unit of Mo. Others run beside it, so its net reaction needn't be the balance.", "net": {"reaction": "MoF6(g) + 2 NH3(g) → Mo(s) + N2(g) + 6 HF(g)", "electronic energy, and free energy at 200, 300 and 400 °C with each gas at 1 bar, in eV": {"rev-vdW-DF2": [3.12, 0.22, -0.34, -0.89], "r²SCAN+rVV10": [3.53, 0.62, 0.07, -0.49], "optB88-vdW": [3.42, 0.52, -0.04, -0.59], "RPBE": [2.75, -0.16, -0.71, -1.27]}, "agreement": "The functionals disagree on the sign at 300 °C, where they differ by up to 0.78 eV, or 269% of its mean size.", "by_other_methods": {"about": "Enthalpy at 298 K, partly from measurement. The gases and the solid's free atoms are in each method, in Gaussians, with rev-vdW-DF2's vibrations. The atoms condense by their elements' measured enthalpies of sublimation (CRC Handbook, 2000), and a compound forms from its elements in rev-vdW-DF2. It has no spin–orbit coupling, whose lowering of a heavy atom would put deposition further downhill. No rate or simulation uses it. Against the tabulated enthalpies of 12 reductions of gaseous halides and oxides by H₂, the mean absolute error was 0.46 eV (20% of the mean size) in ωB97M-V, 0.55 (23%) in ωB97M(2) and 0.35 (15%) in CCSD(T). So ωB97M-V missed our pass mark (0.5 eV and 15%). On the 26 reactions by which the slabs' methods were checked, the mean absolute error was 0.72 eV (21% of the mean size) in ωB97M-V, 0.85 (25%) in ωB97M(2) and 0.32 (9.4%) in CCSD(T). On the 3 that burn ligands, the mean absolute error was 1.68 eV (2.7% of the mean size) in ωB97M-V, 1.68 (2.7%) in ωB97M(2) and 0.32 (2.1%) in CCSD(T) (on the 1 that gave a value). No scored case had Rh or Ir.", "enthalpy_at_25_°C_eV": {"CCSD(T)": -0.09, "ωB97M-V": 0.56, "ωB97M(2)": 0.81}}}, "doses": [{"dose": "MoF6", "sum": "MoF6(g) → Mo(s) + 6 F*", "steps": [{"step": "MoF6(g) → MoF6*", "rev-vdW-DF2": [-2.59, 0.0, 3.7, 3.7, 3.7], "r²SCAN+rVV10": [-3.37, 0.0, 3.7, 3.7, 3.7], "optB88-vdW": [-2.81, 0.0, 3.7, 3.7, 3.7], "RPBE": [-1.46, 0.0, 3.7, 3.7, 3.7]}, {"step": "MoF6* → MoF5* + F*", "rev-vdW-DF2": [-1.88, 6.2, 7.4, 8.3], "r²SCAN+rVV10": [-1.93, 0.56, 7.2, 8.2, 9.0], "optB88-vdW": [-1.82, 0.61, 6.7, 7.8, 8.6], "RPBE": [-1.62, 0.3, 10.0, 10.5, 10.9], "bonds_at_the_saddle": "Mo–F 3.35 Å", "log10_prefactor": 13.1}, {"step": "MoF5* → MoF4* + F*, with no saddle by assumption", "note": "Many starts of MoF5* fell apart as they relaxed on the learned potential PET-MAD, so the simulation lets it split and rejoin with no saddle, beside any path that has one. DFT didn't test that.", "reaction_energy_eV": {"rev-vdW-DF2": -0.63, "r²SCAN+rVV10": -0.6, "optB88-vdW": -0.64, "RPBE": -0.44}}, {"step": "MoF4* → MoF3* + F*", "rev-vdW-DF2": [-0.1, 0.51, 7.5, 8.5, 9.1], "r²SCAN+rVV10": [-0.07, 0.53, 7.3, 8.3, 9.0], "optB88-vdW": [-0.1, 0.49, 7.7, 8.6, 9.3], "RPBE": [-0.23, 0.56, 7.0, 8.0, 8.7], "bonds_at_the_saddle": "Mo–F 2.97 Å", "log10_prefactor": 12.9}, {"step": "MoF3* → MoF2* + F*", "rev-vdW-DF2": [-0.44, 0.35, 9.0, 9.7, 10.1], "r²SCAN+rVV10": [-0.51, 0.34, 9.2, 9.8, 10.2], "optB88-vdW": [-0.47, 0.33, 9.2, 9.8, 10.3], "RPBE": [-0.25, 0.53, 7.1, 8.1, 8.8], "bonds_at_the_saddle": "Mo–F 2.26 Å", "log10_prefactor": 12.8}, {"step": "MoF2* → MoF* + F*", "rev-vdW-DF2": [0.3, 0.93, 4.0, 5.7, 6.9], "r²SCAN+rVV10": [0.25, 0.94, 3.9, 5.6, 6.8], "optB88-vdW": [0.3, 0.93, 4.0, 5.7, 7.0], "RPBE": [0.15, 0.79, 5.5, 6.9, 8.0], "bonds_at_the_saddle": "Mo–F 2.29 Å", "log10_prefactor": 13.9}, {"step": "MoF* → Mo* + F*", "rev-vdW-DF2": [0.16, 0.58, 6.5, 7.6, 8.3], "r²SCAN+rVV10": [0.12, 0.62, 6.1, 7.2, 8.0], "optB88-vdW": [0.13, 0.55, 6.8, 7.8, 8.5], "RPBE": [0.41, 0.72, 5.0, 6.3, 7.3], "bonds_at_the_saddle": "Mo–F 2.80 Å", "log10_prefactor": 12.7}, {"step": "Mo* → Mo(s)", "reaction_energy_eV": {"rev-vdW-DF2": -1.12, "r²SCAN+rVV10": -1.18, "optB88-vdW": -1.03, "RPBE": -0.99}}]}, {"dose": "NH3", "sum": "2 NH3(g) + 6 F* → N2(g) + 6 HF(g)", "steps": [{"step": "NH3(g) → NH3*", "times": "2", "rev-vdW-DF2": [-1.12, 0.0, 5.3, 5.2, 5.2], "r²SCAN+rVV10": [-1.21, 0.0, 5.3, 5.2, 5.2], "optB88-vdW": [-1.12, 0.0, 5.3, 5.2, 5.2], "RPBE": [-0.67, 0.0, 5.3, 5.2, 5.2]}, {"step": "NH3* + N* → NH2* + NH*", "times": "2", "rev-vdW-DF2": [-0.63, 0.58, 7.3, 8.1, 8.7], "r²SCAN+rVV10": [0.62, 7.0, 7.8, 8.4], "optB88-vdW": [-0.62, 0.6, 7.1, 7.9, 8.5], "RPBE": [-0.45, 0.7, 6.1, 7.1, 7.8], "bonds_at_the_saddle": "N–H 1.22 Å, N–H 1.45 Å", "log10_prefactor": 13.2}, {"step": "NH2* → NH* + H*", "times": "2", "rev-vdW-DF2": [-0.92, 0.52, 9.3, 10.0, 10.5], "r²SCAN+rVV10": [-1.03, 0.5, 9.5, 10.1, 10.6], "optB88-vdW": [-0.89, 0.59, 8.5, 9.3, 9.9], "RPBE": [-0.81, 0.62, 8.2, 9.1, 9.7], "bonds_at_the_saddle": "N–H 1.27 Å", "log10_prefactor": 14.5}, {"step": "NH* → H* + N*", "times": "4", "rev-vdW-DF2": [-0.2, 1.16, 2.6, 4.5, 5.9], "r²SCAN+rVV10": [-0.25, 1.21, 2.1, 4.1, 5.5], "optB88-vdW": [-0.2, 1.22, 2.0, 4.0, 5.4], "RPBE": [-0.2, 1.19, 2.4, 4.3, 5.7], "bonds_at_the_saddle": "N–H 1.30 Å", "log10_prefactor": 14.8}, {"step": "F* + H* → HF*", "times": "6", "rev-vdW-DF2": [1.68, 1.78, -4.8, -1.6, 0.7], "r²SCAN+rVV10": [1.88, 1.99, -7.1, -3.4, -0.9], "optB88-vdW": [1.73, 1.84, -5.5, -2.2, 0.2], "RPBE": [1.46, 1.62, -3.2, -0.2, 1.9], "bonds_at_the_saddle": "F–H 1.16 Å", "log10_prefactor": 14.1}, {"step": "HF* → HF(g)", "times": "6", "rev-vdW-DF2": [0.32, 0.32, 10.9, 11.4, 11.7], "r²SCAN+rVV10": [0.41, 0.41, 9.9, 10.6, 11.0], "optB88-vdW": [0.32, 0.32, 10.8, 11.3, 11.6], "RPBE": [0.05, 0.05, 13.0, 13.1, 13.1], "log10_prefactor": 14.2}, {"step": "2 N* → N2*", "rev-vdW-DF2": [1.97, 2.59, -13.7, -8.9, -5.6], "r²SCAN+rVV10": [2.1, 2.78, -15.8, -10.7, -7.0], "optB88-vdW": [2.07, 2.63, -14.1, -9.3, -5.8], "RPBE": [2.01, 2.6, -13.8, -9.0, -5.6], "bonds_at_the_saddle": "N–N 1.82 Å", "log10_prefactor": 13.8}, {"step": "N2* → N2(g)", "rev-vdW-DF2": [1.61, 1.61, -0.6, 2.4, 4.4], "r²SCAN+rVV10": [1.8, 1.8, -2.6, 0.7, 3.0], "optB88-vdW": [1.5, 1.5, 0.6, 3.3, 5.2], "RPBE": [0.78, 0.78, 8.3, 9.7, 10.6], "log10_prefactor": 16.5}]}]}, "competing_reactions": {"fastest_steps_of_each_reactant_and_ligand": {"MoF6*": [{"step": "MoF6* → MoF5* + F*", "values": "as above"}, {"step": "MoF6* → MoF6(g)", "rev-vdW-DF2": [2.59, 2.59, -11.7, -7.1, -3.8], "r²SCAN+rVV10": [3.37, 3.37, -20.0, -13.9, -9.7], "optB88-vdW": [2.81, 2.81, -14.0, -8.9, -5.4], "RPBE": [1.46, 1.46, 0.3, 2.9, 4.6], "log10_prefactor": 15.7}], "NH3*": [{"step": "NH3* + N* → NH2* + NH*", "values": "as above"}, {"step": "NH3* → NH2* + H*", "rev-vdW-DF2": [-0.83, 0.76, 5.8, 6.9, 7.7], "r²SCAN+rVV10": [-0.9, 0.78, 5.7, 6.8, 7.6], "optB88-vdW": [-0.82, 0.82, 5.2, 6.4, 7.3], "RPBE": [0.92, 4.1, 5.5, 6.5], "bonds_at_the_saddle": "N–H 1.33 Å", "log10_prefactor": 13.6}, {"step": "NH3* → NH3(g)", "rev-vdW-DF2": [1.12, 1.12, 4.3, 6.2, 7.5], "r²SCAN+rVV10": [1.21, 1.21, 3.3, 5.4, 6.8], "optB88-vdW": [1.12, 1.12, 4.3, 6.2, 7.4], "RPBE": [0.67, 0.67, 9.1, 10.2, 10.8], "log10_prefactor": 16.0}]}, "the_precursor_alone": {"about": "One dose and purge of the precursor on the clean face at 400 °C, in rev-vdW-DF2's simulation.", "gases_given_off_less_taken_up_per_nm2": {"MoF6(g)": -2.5, "MoF5(g)": 0.13, "MoF4(g)": 0.0062}, "left_on_each_nm2": {"F*": 14}, "one_of_its_routes": "MoF6(g) → Mo(s) + 6 F*", "steps": [{"step": "MoF6(g) → MoF6*", "values": "as above"}, {"step": "MoF6* → MoF5* + F*", "values": "as above"}, {"step": "MoF5* → MoF4* + F*, with no saddle by assumption", "values": "as above"}, {"step": "MoF4* → MoF3* + F*", "values": "as above"}, {"step": "MoF3* → MoF2* + F*", "values": "as above"}, {"step": "MoF2* → MoF* + F*", "values": "as above"}, {"step": "MoF* → Mo* + F*", "values": "as above"}, {"step": "Mo* → Mo(s)", "values": "as above"}]}, "by_thermodynamics": {"about": "Each reactant's most favourable overall reaction by itself or with the film, whatever its rate, among the calculated solids and this network's gases, by rev-vdW-DF2's free energy at 300 °C.", "MoF6": "none", "NH3": {"reaction": "2 Mo(s) + NH3(g) → Mo2N(s) + 3/2 H2(g)", "electronic energy, and free energy at 200, 300 and 400 °C with each gas at 1 bar, in eV": {"rev-vdW-DF2": [-0.29, -0.78, -0.82, -0.86], "r²SCAN+rVV10": [-0.12, -0.61, -0.64, -0.69], "optB88-vdW": [-0.35, -0.84, -0.88, -0.92], "RPBE": [0.37, -0.12, -0.16, -0.2]}, "agreement": "The functionals agree on the sign at 300 °C, where they differ by up to 0.72 eV, or 115% of its mean size."}}, "decomposition_in_the_gas": {"method": "Single points in Gaussian bases in our DFT code, on PBE0-D3(BJ) structures, for the single steps that a search with the learned potential OrbMol-v2 found likeliest. Saddles have transition-state theory's rates, and bonds that break without one a ceiling, from rejoining at every collision. The rates are for 10 Pa of the vapour in 100 Pa of N2, and are forward ones alone, so less is lost where the products rejoin. Surfaces, chains and routes of several steps aren't counted, and can be far faster. Against 5 measured rates of silanes' and aluminium alkyls' eliminations at high pressure, the rates were off by a mean factor of 18.1 in ωB97M-V, 19.8 in PBE0-D3(BJ) and 86.0 in r²SCAN-D4. As free-energy barriers, in ωB97M-V, 8 differences between them of over 0.2 eV (0.68 on average) were 29% off, and 100% had the right sign. So ωB97M-V missed our pass mark (tenfold, with differences under 50% off and 85% right in sign). No transition metal's rate was checked, nor the slowing at low pressure. These rates aren't in the simulation.", "MoF6": {"fastest_at_400_°C": "MoF6 → MoF5 + F", "log10 of a ceiling on the calculated channels' forward rate per second at 200, 300 and 400 °C": {"ωB97M-V": [-19.4, -12.8, -8.2], "PBE0-D3(BJ)": [-20.0, -13.2, -8.6], "r²SCAN-D4": [-26.0, -18.2, -12.8], "ωB97M(2)": [-21.4, -14.5, -9.6], "CCSD(T)": [-19.9, -13.2, -8.6]}}, "NH3": {"fastest_at_400_°C": "NH3 → NH2 + H", "log10 of a ceiling on the calculated channels' forward rate per second at 200, 300 and 400 °C": {"ωB97M-V": [-38.2, -29.6, -23.6], "PBE0-D3(BJ)": [-36.8, -28.6, -22.7], "r²SCAN-D4": [-36.3, -28.1, -22.3], "ωB97M(2)": [-38.4, -29.8, -23.8], "CCSD(T)": [-37.9, -29.4, -23.5]}}}}, "simulated_growth": {"about": "Simulated every 25 °C. Growth is the metal's atoms a nm² in the last cycle, and counts from 0.15. It's unlimited, as in chemical vapour deposition, if it's over 30 or if a dose of the precursor by itself still deposits over a quarter as much after 200 to 1,900 s of it, on the shared steps, which lack any traps or routes that this cycle's add. That deposit may then still be changing, by tenfold or more. What one reactant deposits otherwise is named at about that share, and etching is a net loss of the metal. Such rates assume an endless supply of gas. Self-limited growth needn't be saturated, since the cycle may clear the residues that stop a reactant by itself. A window is where growth is self-limited, the metal's share of the deposit is within 9 at.% of the film's, the precursor doesn't go on depositing with its residues, and no foreign solid is named. One is named only if it's favoured at the end of every dose (in unlimited growth, of the precursor's), among the elements and the incomplete set of compounds, nearly all binary, that were calculated. The face also has to hold over one atom a nm² of each of its foreign elements, even if only in whole ligands, so a solid may be favoured within a window too. Of several, the one that gains most for each of its atoms is named, though another may be more stable. All four functionals put every checked deposition from a halide, a carbonyl or RuO4 too far uphill, by about half of its enthalpy's mean size, so a lack of growth, or etching, may be false even where they agree.", "doubt": "Up to 400 °C the film is etched as MoF4 in only some functionals (350 to 400 °C in RPBE), so that may be their error.", "rev-vdW-DF2": {"outcomes": {"50 to 400 °C": "no growth of Mo, with solid MoN favoured", "425 °C": "no growth of Mo, with solid Mo2N favoured", "450 °C": "no growth of Mo", "475 to 650 °C": "self-limited growth"}, "°C": [100, 150, 200, 250, 300, 350, 400], "Mo in a cycle": [0, 0, 0, 0, 0, 0, 0.018], "Mo from the precursor alone": [0, 0, 0, 0, 0, 0, 0], "at_400_°C_where_the_cycles_give_no_growth": {"left_on_each_nm2": {"F*": 14, "N*": 8.7}, "most_limiting_step": "F* + H* → HF*, in the dose and purge of NH3. Its barrier on the bare face is 1.78 eV. Made ten times faster both ways, it raises the growth a few cycles later from 0.018 to 0.14, the most of 14 tried that pile up no residue. Over the last 20 of 200 more cycles the mean growth is 0.14 with that haste, and 0.018 without."}}, "r²SCAN+rVV10": {"outcomes": {"50 to 100 °C": "no growth of Mo, with solid MoF3 favoured", "125 to 225 °C": "no growth of Mo, with solid MoN favoured", "250 °C": "no growth of Mo, with solid MoF3 favoured", "275 to 475 °C": "no growth of Mo, with solid MoN favoured", "500 to 525 °C": "no growth of Mo", "550 to 650 °C": "self-limited growth"}, "°C": [100, 150, 200, 250, 300, 350, 400], "Mo in a cycle": [0, 0, 0, 0, 0, 0, 0], "Mo from the precursor alone": [0, 0, 0, 0, 0, 0, 0], "at_400_°C_where_the_cycles_give_no_growth": {"left_on_each_nm2": {"F*": 14, "N*": 10}, "most_limiting_step": "F* + H* → HF*, in the dose and purge of NH3. Its barrier on the bare face is 1.99 eV. Made ten times faster both ways, it raises the growth a few cycles later from -6.3e-07 to 1.1e-06, the most of 14 tried that pile up no residue. Over the last 20 of 200 more cycles the mean growth is 1.1e-06 with that haste, and -6.3e-07 without."}}, "optB88-vdW": {"outcomes": {"50 to 400 °C": "no growth of Mo, with solid MoN favoured", "425 to 450 °C": "no growth of Mo, with solid Mo2N favoured", "475 °C": "no growth of Mo", "500 to 650 °C": "self-limited growth"}, "°C": [100, 150, 200, 250, 300, 350, 400], "Mo in a cycle": [0, 0, 0, 0, 0, 0, 0], "Mo from the precursor alone": [0, 0, 0, 0, 0, 0, 0], "at_400_°C_where_the_cycles_give_no_growth": {"left_on_each_nm2": {"F*": 14, "N*": 8.1}, "most_limiting_step": "F* + H* → HF*, in the dose and purge of NH3. Its barrier on the bare face is 1.84 eV. Made ten times faster both ways, it raises the growth a few cycles later from 0.00046 to 0.0075, the most of 15 tried that pile up no residue. Over the last 20 of 200 more cycles the mean growth is 0.0075 with that haste, and 0.00046 without."}}, "RPBE": {"outcomes": {"50 to 150 °C": "no growth of Mo, with solid MoF3 favoured", "175 to 225 °C": "no growth of Mo", "250 to 300 °C": "no growth of Mo, with solid MoF3 favoured", "325 °C": "no growth of Mo", "350 to 650 °C": "etching"}, "°C": [100, 150, 200, 250, 300, 350, 400], "Mo in a cycle": [0, 0, 0, 0, 0, -0.72], "Mo from the precursor alone": [0, 0, 0, 0, 0, 0, 0], "at_325_°C_where_the_cycles_give_no_growth": {"left_on_each_nm2": {"F*": 14, "N*": 8.1}}}, "rev-vdW-DF2, if every adsorbate crowds every other": {"50 to 125 °C": "no growth of Mo", "150 to 400 °C": "no growth of Mo, with solid MoF3 favoured", "425 to 500 °C": "no growth of Mo", "525 to 650 °C": "etching"}, "rev-vdW-DF2, if a metal atom can join or leave the film with one halogen, as at a kink": {"50 to 400 °C": "no growth of Mo, with solid MoN favoured", "425 °C": "no growth of Mo, with solid Mo2N favoured", "450 °C": "no growth of Mo", "475 to 575 °C": "self-limited growth", "600 to 650 °C": "etching"}}, "one_simulated_cycle": {"about": "Cycle 100 of rev-vdW-DF2's simulation at 475 °C, on each nm². Only the largest amounts are given.", "doses": [{"dose": "MoF6", "gases_given_off_less_taken_up": {"MoF6(g)": -0.41, "MoF5(g)": 0.082, "N2(g)": 0.076}, "left_after_its_purge": {"F*": 14, "N*": 7.7}}, {"dose": "NH3", "gases_given_off_less_taken_up": {"H2(g)": 13, "NH3(g)": -9.2, "N2(g)": 4.5, "HF(g)": 2.1}, "left_after_its_purge": {"F*": 12, "N*": 7.9}}]}, "simulated_window_up_to_400_°C": {"rev-vdW-DF2": "none", "r²SCAN+rVV10": "none", "optB88-vdW": "none", "RPBE": "none", "agreement": "No functional has one.", "rev-vdW-DF2, if every adsorbate crowds every other": "none", "rev-vdW-DF2, if the steps whose tops weren't found have no barrier": "none", "rev-vdW-DF2, if a metal atom can join or leave the film with one halogen, as at a kink": "none", "solids_within_a_cycle": "At 475 °C rev-vdW-DF2 favours solid MoN after NH3, by 0.17 eV an atom. The model keeps such atoms on top, for another dose to remove, so a real film may be less pure, or that solid."}}